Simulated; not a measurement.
{"formula": "Nb2W2Mo3", "space_group": "C2/m", "property": "orbital make-up of the electronic states", "method": {"name": "r²SCAN, with Löwdin's projections of the states", "program": "our DFT code", "known_error": "In our tests on 61 crystals, our DFT code and VASP agreed within 0.05 eV on a centre and 1 point on a share nine times in ten, but another choice of orbitals often changes a share by 10 to 60% of itself, and typically moves a centre by 0.1 eV, or by 0.3 for an early metal's d and 0.7 for a metal's p."}, "notes": ["Our DFT code projects the states on free atoms' orbitals, made orthogonal by Löwdin's method, and our own script averages over energy, so counts and shares are approximate.", "A shell's centre is the mean energy of the middle 80% of its filled states, over all its element's atoms, and its marks are the means around their 10% and 90% points. Its count includes its share of the bonds, so a formally empty shell has one too.", "Energies are from the Fermi level, and states are counted down to −17 eV. A shell may have gaps between its marks, so its centre is a mean and needn't be a level. Weight in a distant band can pull a mark far out, and the centre too.", "Densities of states are of both spins, and are converged to about 5%, except beside narrow peaks and in dips. Those at the Fermi level are averaged over about 0.1 eV, so beside a steep edge they take in its tail.", "The rest of the states lies in shells that aren't named, such as most elements' outer s, or in no orbital, as between the atoms. Most metals' empty p shells aren't projected on, so their neighbours' counts and shares take in part of that weight.", "These states are calculated without spin–orbit coupling, which would split W 5d."], "structure": {"cell": {"a": 10.12, "b": 3.189, "c": 7.138, "beta": 98.13}, "sites": [["Nb", "4i", 0.289, 0, 0.8543], ["W", "4i", 0.4298, 0, 0.2892], ["Mo", "2a", 0, 0, 0], ["Mo", "4i", 0.1416, 0, 0.4317]], "relaxed_in": "r²SCAN", "starting_structure": "a calculated one from the Alexandria database"}, "values": {"filled_shells": {"Nb 4d": {"electrons_per_atom": 4.2, "centre_eV": -2.32, "lower_mark_eV": -4.3, "upper_mark_eV": -0.7}, "W 5d": {"electrons_per_atom": 4.8, "centre_eV": -2.63, "lower_mark_eV": -4.4, "upper_mark_eV": -0.9}, "Mo 4d": {"electrons_per_atom": 5.2, "centre_eV": -2.55, "lower_mark_eV": -4.5, "upper_mark_eV": -0.9}}, "states_at_the_fermi_level_per_eV_per_atom": 0.46, "mean_states_per_eV_per_atom_in_ranges_from_the_fermi_level": {"−1.5 to 0 eV": 1.0, "−0.3 to 0 eV": 0.47, "0 to 0.3 eV": 0.44, "0 to 1.5 eV": 0.61}, "shares_at_the_fermi_level_percent": {"Mo 4d": 36, "Nb 4d": 24, "W 5d": 21, "the rest": 19}, "states_at_the_fermi_level_per_eV_per_atom_of_its_element": {"Nb 4d": 0.38, "W 5d": 0.34, "Mo 4d": 0.39}}, "ground_state": {"method": "r²SCAN", "program": "our DFT code", "energy_above_hull_meV_per_atom": 31, "magnetic_order": "none"}, "repeats": [{"of": "the analysis of the shells", "report": ["Our own script projected VASP's r²SCAN states of our DFT code's structure on free atoms' orbitals, made orthogonal by Löwdin's method, so counts and shares are approximate.", "Filled states per atom, of the shells that this analysis covers, with their centre, and in brackets their mean energies around the 10% and the 90% mark: Nb 4d, 4.2 electrons at −2.32 eV (−4.31 to −0.72); W 5d, 4.8 electrons at −2.63 eV (−4.40 to −0.92); Mo 4d, 5.2 electrons at −2.55 eV (−4.46 to −0.91).", "Energies are from the Fermi level, and states are counted down to −17 eV. A shell may have gaps between its marks, and a little weight in a distant band can pull either one far out."]}, {"of": "the analysis of the Fermi level", "report": ["Our own script projected VASP's r²SCAN states of our DFT code's structure on free atoms' orbitals, made orthogonal by Löwdin's method, so counts and shares are approximate.", "States at the Fermi level, per eV and per atom of each element: Nb 4d 0.393, W 5d 0.347 and Mo 4d 0.398. So the states there are 24% Nb 4d, 21% W 5d, 36% Mo 4d and 19% in other orbitals.", "All the states, of both spins, per eV and atom: 0.470 at the Fermi level. Below it they average 0.469 over 0.3 eV and 0.999 over 1.5 eV, and above it 0.444 and 0.608.", "Within 1.5 eV of the Fermi level, and averaged over about 0.1 eV, that density is highest (1.66) at −1.30 eV. It is lowest (0.41) at +0.40 eV."]}], "notes_on_the_results": {"notes": ["Within 1.5 eV of the Fermi level the density of states, per eV and atom and averaged over about 0.1 eV, is highest (1.66) at −1.30 eV. Within 1.5 eV of the Fermi level it is lowest (0.41) at +0.40 eV."]}, "run_times": {"this_property": ["Our DFT code, r²SCAN single point with density of states (7 atoms, 720 k-points, 4,840-point k-mesh for the density of states): 44 s on 16 vCPUs (AMD EPYC)."]}}